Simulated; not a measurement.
{"formula": "Cs2SrV4O12", "space_group": "P4/mmm", "property": "orbital make-up of the electronic states", "method": {"name": "r²SCAN, with Löwdin's projections of the states", "program": "our DFT code", "known_error": "In our tests on 61 crystals, our DFT code and VASP agreed within 0.05 eV on a centre and 1 point on a share nine times in ten, but another choice of orbitals often changes a share by 10 to 60% of itself, and typically moves a centre by 0.1 eV, or by 0.3 for an early metal's d and 0.7 for a metal's p."}, "notes": ["Our DFT code projects the states on free atoms' orbitals, made orthogonal by Löwdin's method, and our own script averages over energy, so counts and shares are approximate.", "A shell's centre is the mean energy of the middle 80% of its filled states, over all its element's atoms, and its marks are the means around their 10% and 90% points. Its count includes its share of the bonds, so a formally empty shell has one too.", "What a shell has below the lowest energy that is counted, as in the 2s bands of N, O and F, is left out, so its count can be short.", "Energies are from the valence-band top, and states are counted down to −12 eV, or −17 for Cs 5p. A shell may have gaps between its marks, so its centre is a mean and needn't be a level. Weight in a distant band can pull a mark far out, and the centre too.", "The shares of the highest filled and the lowest empty state are means over any states that are degenerate with them. Those within 0.3 eV can differ, since a flatter band nearby can outweigh that state.", "The rest of the states lies in shells that aren't named, such as most elements' outer s, or in no orbital, as between the atoms. Most metals' empty p shells aren't projected on, so their neighbours' counts and shares take in part of that weight.", "The empty d shell of Sr is projected on for the shares, and not for the counts.", "The empty d shell of Cs isn't projected on, so the other atoms' shares take in part of that weight.", "The d shell of Sr is wide enough to take in part of the neighbours' states, so its weight in the filled states can be too high.", "These states are calculated without spin–orbit coupling, which would split Cs 5p.", "The remaining notes are on the crystal's structure and ground state.", "In a chromate or an alkali metal's vanadate, the gap in r²SCAN can be too wide, as four were by 15 to 23% in our tests."], "structure": {"cell": {"a": 7.922, "c": 5.612}, "sites": [["Cs", "2e", 0, 0.5, 0.5], ["Sr", "1b", 0, 0, 0.5], ["V", "4j", 0.2773, 0.2773, 0], ["O", "4n", 0.2371, 0.5, 0], ["O", "8r", 0.1938, 0.1938, 0.2402]], "relaxed_in": "r²SCAN", "starting_structure": "a measured one from the Crystallography Open Database"}, "values": {"filled_shells": {"Cs 5p": {"electrons_per_atom": 6.0, "centre_eV": -6.02, "lower_mark_eV": -6.1, "upper_mark_eV": -5.0}, "V 3d": {"electrons_per_atom": 3.0, "centre_eV": -3.12, "lower_mark_eV": -4.4, "upper_mark_eV": -1.8}, "O 2p": {"electrons_per_atom": 4.8, "centre_eV": -2.1, "lower_mark_eV": -3.9, "upper_mark_eV": -0.5}}, "shares_within_0.3_eV_of_the_valence_band_top_percent": {"O 2p": 98, "V 3d": 1, "the rest": 1}, "shares_within_0.3_eV_of_the_conduction_band_bottom_percent": {"V 3d": 74, "O 2p": 19, "Sr 4d": 1, "the rest": 5}, "shares_of_the_highest_filled_state_percent": {"O 2p": 99, "the rest": 1}, "shares_of_the_lowest_empty_state_percent": {"V 3d": 77, "O 2p": 16, "Sr 4d": 4, "the rest": 3}}, "ground_state": {"method": "r²SCAN", "program": "our DFT code", "energy_above_hull_meV_per_atom": 0, "magnetic_order": "none"}, "notes_on_the_results": {"notes": ["The highest energy at which Cs 5p holds most of the states is −5.91 eV, and the next band begins 1.45 eV above that."]}, "run_times": {"this_property": ["Our DFT code, r²SCAN single point with density of states, 2 runs (19 atoms, 80 k-points, 490-point k-mesh for the density of states): 19 s each on 16 vCPUs (AMD EPYC).", "Of these, the runs added for the analysis of the shells (methods run: r²SCAN) used 5.1 vCPU-minutes.", "Of these, the runs added for the analysis of the band edges (methods run: r²SCAN) used 5.1 vCPU-minutes.", "A calculation may also rest on runs that weren't added for it."]}}